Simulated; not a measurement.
{"formula": "Zr5Ge3", "space_group": "P6_3/mcm", "property": "relaxed structure and ground state", "method": {"name": "r²SCAN-L", "program": "VASP 6.6.1", "in_general": "The crystal is relaxed with density functional theory in VASP, a plane-wave PAW code, using r²SCAN-L, a meta-GGA functional that takes the density's Laplacian in place of the orbitals' kinetic energy, with spin. DFT starts from a learned potential's guess (PET-MAD or PET-OMat) where that lies near the starting structure, and from the starting structure too where the guess goes far. A few collinear magnetic orders are tried wherever a moment survives, and the relaxation keeps the starting symmetry unless such an order lowers it. All this is at 0 K, for perfectly ordered crystals, without zero-point energy, spin–orbit coupling, a Hubbard U or long-range dispersion forces. VASP gives the energies, forces and stresses, and our own optimiser moves the atoms and the cell, with the stress corrected for the finite cutoff. With moments it converges badly in VASP at these settings. In our tests on 16 small magnets a tenth of its runs failed, and only four crystals had a result after four or more hours on 16 CPUs. Four elements that it doesn't take here converged in it to energies that seem too low by over 0.1 eV per atom, and a compound could do the same.", "caveats": ["In our tests this functional took one or more elements, which it isn't run on, to energies that seem too low by over 0.1 eV per atom. A compound could do the same."]}, "values": {"volume_Å3_per_atom": 19.88, "density_g_per_cm3": 7.04, "formation_energy_eV_per_atom": -0.804, "band_gap_eV": 0.0, "magnetic_order": "none"}, "structure": {"cell": {"a": 8.085, "c": 5.619}, "sites": [["Zr", "4d", "1/3", "2/3", 0], ["Zr", "6g", 0.2537, 0, 0.25], ["Ge", "6g", 0.6123, 0, 0.25]], "relaxed_in": "r²SCAN-L", "starting_structure": "a calculated one from the Materials Project", "before_relaxation": {"space_group": "P6_3/mcm", "cell": {"a": 8.077, "c": 5.62}, "sites": [["Zr", "4d", "1/3", "2/3", 0], ["Zr", "6g", 0.2541, 0, 0.25], ["Ge", "6g", 0.6119, 0, 0.25]]}}, "notes_on_the_results": {"notes": ["Relaxed Zr₅Ge₃: space group P6_3/mcm, 16 atoms in the primitive cell, 19.88 Å³ per atom, 7.04 g/cm³", "Neighbours: Zr1 has 8 Zr (2 at 2.81 and 6 at 3.37 Å) and 6 Ge at 2.87 Å. Zr2 has 5 Ge (2 at 2.76, 1 at 2.90 and 2 at 3.01 Å) and 10 Zr (4 at 3.37, 4 at 3.48 and 2 at 3.55 Å). Ge has 9 Zr at 2.76 to 3.01 Å. The shortest Ge–Ge distance is 3.35 Å.", "Formation energy: −0.804 eV per atom, from hcp Zr (space group P6_3/mmc) and Ge (space group Fd-3m).", "Magnetism: no moments. No lower state came from starting with parallel spins.", "Band gap (r²SCAN-L): none, so it is a metal. The density of states at the Fermi level, averaged over about 0.1 eV, is 0.48 per eV per atom."]}, "run_times": {"this_calculation": ["VASP, r²SCAN-L single point, 2 runs (16 atoms, light settings): 9.4 min (96 k-points) and 35 min (36 k-points, spin-polarised) on 4 vCPUs (AMD EPYC).", "VASP, r²SCAN-L single point, 2 runs (16 atoms): 7.5 min (96 k-points, spin-polarised, light settings) and 7.8 min (175 k-points) on 16 vCPUs.", "The learned potential PET-OMat, finite-difference Hessian to precondition DFT's relaxation, 2 runs (16 atoms): 7 to 13 s each on 4 vCPUs.", "VASP, r²SCAN-L relaxation, 2 runs (16 atoms): 12 min (96 k-points, 4 steps) and 17 min (175 k-points, 3 steps) on 16 vCPUs (AMD EPYC).", "VASP, r²SCAN-L single point with band energies (16 atoms, 175 k-points, bands at 68 k-points): 21 min on 16 vCPUs (AMD EPYC).", "Together these used 20 vCPU-hours."]}}